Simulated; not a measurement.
{"material": "Pm-3m BaNbO₃(111) on P6₃/mmc La(0001)", "family": "joints between two conductors", "design": {"substrate": "La", "film": "BaNbO3", "fit": 1}, "method": "One abrupt interface between two stoichiometric slabs in vacuum, at 0 K, with the film strained to the substrate. Indices are on the axes of each space group's standard setting. Each crystal was relaxed beforehand in r²SCAN+rVV10 in VASP. The learned potential PET-MAD ranked its faces and endings, and with D3 chose the arrangement, and but for magnetic metals and some other magnets set the film's thinning and inner displacements and each slab's far face, which DFT holds as they are. r²SCAN+rVV10 in our DFT code (PAW, 480 eV, dipole correction) relaxed up to 6 Å on each side of the interface, and the same atoms of each slab alone, for up to three pairs of endings. The values are those of the pair with the highest work of separation less the cost of its two cuts, which is the potential's less what the bare slabs gain in DFT.", "check_against_measurements": {"summary": "The works were compared with published values for 30 pairs. The 6 pairs of solid elements, whose values rest on estimated surface energies, were 0.27 J/m² off (root mean square), but the 24 of a metal on a carbide, nitride or boride, mostly measured as liquid drops and then raised by 28% (the median by which the solid metals' calculated surface energies exceed their liquids' measured surface tensions), were 1.3 J/m² too high on average, and their differences hardly beat predicting none (1.15 against 1.26 J/m²). The work functions of 41 faces, nearly all of elements, were 0.31 eV off, and 0.11 eV too low on average. Works between other compounds, and the distance, are unchecked. About a fifth of the library was added after this comparison: most of its magnets, ordered alloys and semimetals, every crystal of over 24 atoms, and those with Pr, Nd or a noble gas.", "properties": {"work of separation": {"bar": "missed, with an error in a change of 1.18 J/m², against a bar of 0.45 and 1.44 for predicting no change", "least_change_taken_as_resolved": "1.45 J/m²"}, "contact potential": {"bar": "missed, with an error in a change of 0.41 eV, against a bar of 0.30 and 0.82 for predicting no change", "least_change_taken_as_resolved": "0.45 eV"}}}, "warnings": ["BaNbO₃ is taken to have no magnetic order, and so has no spin here, whether or not r²SCAN would give it a moment.", "Nothing tests how far the two crystals would react in time, or whether this interface could be grown. Other faces, endings or oxygen contents can give very different values."], "caution": "Some of these results are doubtful; see the notes after them.", "substrate": {"formula": "La", "space_group": "P6_3/mmc", "lattice_lengths_A": [3.75, 3.75, 11.956], "face": "(0001)", "cells_in_the_ending": 1, "outer_planes_before_relaxing": "La, La at 3.0 Å", "bare_work_function_eV": 3.35}, "film": {"formula": "BaNbO3", "space_group": "Pm-3m", "lattice_lengths_A": [4.087, 4.087, 4.087], "face": "(111)", "cells_in_the_ending": 1, "outer_planes_before_relaxing": "Nb, BaO₃ at 1.2 Å, Nb at 2.4 Å", "on_the_relaxed_bare_face": "each element's outermost atom lies at a depth of 0.0 Å for Nb, 0.8 Å for O and 1.0 Å for Ba", "note": "The lattice lengths are the unstrained crystal's, and the bare levels the strained film's.", "bare_work_function_eV": 4.12}, "fit": "3 cells of BaNbO₃(111) on 7 of La(0001), with [1-21] along [5-4-10], in 85.3 Å² and 103 atoms; the film is strained by −0.9% and −0.9% in the plane and +0.9% along its normal", "values": {"work_of_separation_J_per_m2": 2.34, "shortest_distance_across_A": 2.56, "contact_potential_eV": 0.77}, "standard_errors": {}, "definitions": {"work_of_separation_J_per_m2": "The energy to part the interface into two relaxed slabs, with the film still strained.", "shortest_distance_across_A": "The shortest distance between an atom of the substrate and one of the film.", "contact_potential_eV": "The film's work function less the substrate's, on the bare faces that join."}, "search": ["the learned potential PET-MAD, with D3's dispersion, relaxed 32 placings of 2 pairs of endings, and has a work of separation of 2.22 J/m² for this one", "La ends, before relaxing and in one cell of its face, in La, La at 3.0 Å", "BaNbO₃ ends, before relaxing and in one cell of its face, in Nb, BaO₃ at 1.2 Å, Nb at 2.4 Å"], "other_endings": ["in the same DFT with BaNbO₃ ending in BaO₃, Nb at 1.2 Å, BaO₃ at 2.4 Å, which ranks 0.63 J/m² behind: contact potential −1.38 eV and work of separation 1.69 J/m², with a bare work function of 1.98 eV for BaNbO₃ and O–La nearest across (its joined cell's furthest atom, of La, moved 1.47 Å; less sure, for a rearranged joined cell and a slab that may have changed form)"], "bonding": "shortest distance across 2.56 Å (O–La, the film's atom first); contacts within 1.17 times their covalent radii and 0.7 Å of both atoms' shortest: O–La 10.6 per nm² at 2.56–2.71 Å, Nb–La 3.5 per nm² at 2.87–2.94 Å, Ba–La 1.2 per nm² at 3.83 Å", "structure": {"cell_A": [[-1.875, 9.743, 0.0], [-7.501, -6.496, 0.0], [0.0, 0.0, 35.84]], "symbols": "La La La La La La La La La La La La La La La La La La La La La La La La La La La La Ba O O O Nb Ba O O O Nb Ba O O O Nb Ba O O O Nb Ba O O O Nb Ba O O O Nb Ba O O O Nb Ba O O O Nb Ba O O O Nb Ba O O O Nb Ba O O O Nb Ba O O O Nb Ba O O O Nb Ba O O O Nb Ba O O O Nb", "substrate_atoms": 28, "positions_from_the_learned_potential_A": [[-5.62, -1.09, 7.07], [-5.61, -3.26, 9.84], [-3.57, -1.86, 12.86], [-5.58, -2.9, 15.03], [-7.5, 2.16, 7.07], [-7.49, -0.01, 9.84], [-5.61, 1.03, 13.73], [-8.04, -0.96, 16.86], [-3.75, 2.16, 7.07], [-3.74, -0.01, 9.84], [-1.86, 0.83, 12.86], [-2.67, -0.1, 16.86], [-5.62, 5.41, 7.07], [-5.61, 3.24, 9.84], [-4.08, 4.25, 12.82], [-6.11, 4.11, 16.86], [-7.5, -4.34, 7.07], [-9.36, 3.24, 9.84], [-7.31, 4.4, 12.9], [-9.01, 2.96, 15.04], [-1.87, 5.41, 7.07], [-1.86, 3.24, 9.84], [-7.67, -2.1, 12.9], [-2.23, 3.01, 15.02], [-1.87, -1.09, 7.07], [-3.74, 6.48, 9.84], [-1.65, 7.26, 12.83], [-3.74, 6.4, 15.51], [-4.99, -2.22, 28.77], [-1.23, 1.0, 28.41], [-7.81, -2.74, 28.41], [-5.89, -4.91, 28.42], [-8.1, -1.13, 27.58], [-7.48, -4.38, 26.36], [-3.75, -1.15, 26.07], [-4.66, -3.82, 26.07], [-6.52, -1.69, 26.07], [-4.98, -2.22, 25.04], [-8.1, -1.14, 23.78], [-6.23, -3.3, 23.78], [-5.29, -0.59, 23.78], [-1.54, 2.65, 23.78], [-7.48, -4.38, 22.6], [-4.98, -2.23, 21.48], [-1.22, 1.05, 21.39], [-7.78, -2.78, 21.39], [-5.93, -4.92, 21.39], [-8.07, -1.13, 20.21], [-7.48, -4.39, 18.97], [-3.75, -1.11, 19.02], [-4.65, -3.95, 18.93], [-6.53, -1.65, 18.96], [-4.94, -2.3, 17.92], [-8.74, 2.11, 28.77], [-4.98, 5.33, 28.41], [-2.18, -1.65, 28.41], [-2.14, 5.91, 28.42], [-2.48, -0.05, 27.58], [-3.73, 6.44, 26.36], [-7.5, 3.19, 26.07], [-8.41, 0.51, 26.07], [-0.9, -0.61, 26.07], [-8.73, 2.11, 25.04], [-2.48, -0.05, 23.78], [-2.48, 7.52, 23.78], [-7.17, -6.01, 23.78], [-3.42, -2.76, 23.78], [-3.73, 6.44, 22.62], [-8.73, 2.11, 21.48], [-4.98, 5.36, 21.41], [-2.16, -1.68, 21.41], [-2.17, 5.9, 21.41], [-2.49, -0.03, 20.21], [-3.73, 6.44, 19.17], [-7.46, 3.17, 18.98], [-8.38, 0.49, 19.02], [-1.01, -0.56, 18.93], [-8.81, 2.11, 17.92], [-3.11, 3.2, 28.77], [-6.86, -0.08, 28.41], [-5.93, 2.68, 28.41], [-4.01, 0.5, 28.42], [-6.23, 4.28, 27.58], [-5.6, 1.03, 26.36], [-1.87, 4.27, 26.07], [-2.79, 1.59, 26.07], [-4.65, 3.73, 26.07], [-3.1, 3.19, 25.04], [-6.23, 4.28, 23.78], [-4.35, 2.11, 23.78], [-3.42, 4.82, 23.78], [-7.17, 1.57, 23.78], [-5.6, 1.03, 22.63], [-3.1, 3.19, 21.48], [-6.83, -0.05, 21.43], [-5.92, 2.64, 21.43], [-4.05, 0.5, 21.43], [-6.24, 4.25, 20.21], [-5.6, 1.03, 19.15], [-1.77, 4.34, 18.94], [-2.82, 1.56, 18.96], [-4.68, 3.7, 19.02], [-3.06, 3.26, 17.92]], "relaxed_positions_A": [[-5.62, -1.09, 7.07], [-5.61, -3.26, 9.84], [-3.65, -2.03, 12.65], [-5.5, -2.83, 15.17], [-7.5, 2.16, 7.07], [-7.49, -0.01, 9.84], [-5.57, 1.04, 14.04], [-7.97, -0.98, 16.99], [-3.75, 2.16, 7.07], [-3.74, -0.01, 9.84], [-1.9, 0.97, 12.76], [-2.66, -0.03, 16.99], [-5.62, 5.41, 7.07], [-5.61, 3.24, 9.84], [-3.91, 4.19, 12.72], [-6.14, 4.11, 16.99], [-7.5, -4.34, 7.07], [-9.36, 3.24, 9.84], [-7.37, 4.3, 12.83], [-8.99, 2.94, 15.16], [-1.87, 5.41, 7.07], [-1.86, 3.24, 9.84], [-7.54, -2.07, 12.83], [-2.18, 3.03, 15.14], [-1.87, -1.09, 7.07], [-3.74, 6.48, 9.84], [-1.69, 7.45, 12.65], [-3.67, 6.44, 15.44], [-4.98, -2.22, 28.86], [-1.23, 0.99, 28.5], [-7.8, -2.75, 28.5], [-5.88, -4.92, 28.51], [-8.1, -1.14, 27.67], [-7.47, -4.39, 26.45], [-3.74, -1.15, 26.16], [-4.66, -3.83, 26.16], [-6.52, -1.7, 26.16], [-4.97, -2.23, 25.13], [-8.1, -1.14, 23.87], [-6.22, -3.31, 23.87], [-5.29, -0.6, 23.87], [-1.53, 2.65, 23.87], [-7.47, -4.39, 22.69], [-4.97, -2.24, 21.53], [-1.22, 1.03, 21.49], [-7.78, -2.77, 21.49], [-5.92, -4.94, 21.49], [-8.07, -1.13, 20.31], [-7.47, -4.39, 19.17], [-3.73, -1.11, 19.05], [-4.66, -3.93, 19.05], [-6.53, -1.66, 19.07], [-4.94, -2.31, 17.94], [-8.73, 2.11, 28.86], [-4.98, 5.32, 28.5], [-2.18, -1.66, 28.5], [-2.13, 5.91, 28.51], [-2.47, -0.06, 27.67], [-3.72, 6.44, 26.45], [-7.49, 3.18, 26.16], [-8.41, 0.5, 26.16], [-0.89, -0.61, 26.16], [-8.72, 2.1, 25.13], [-2.47, -0.06, 23.87], [-2.47, 7.52, 23.87], [-7.16, -6.02, 23.87], [-3.41, -2.77, 23.87], [-3.72, 6.43, 22.7], [-8.73, 2.11, 21.53], [-4.97, 5.35, 21.5], [-2.16, -1.68, 21.5], [-2.15, 5.89, 21.5], [-2.49, -0.05, 20.3], [-3.72, 6.43, 19.26], [-7.44, 3.16, 19.06], [-8.38, 0.47, 19.07], [-0.98, -0.57, 19.04], [-8.8, 2.13, 17.94], [-3.11, 3.19, 28.86], [-6.85, -0.09, 28.5], [-5.93, 2.67, 28.5], [-4.01, 0.49, 28.51], [-6.22, 4.27, 27.67], [-5.6, 1.02, 26.45], [-1.87, 4.26, 26.16], [-2.78, 1.58, 26.16], [-4.64, 3.72, 26.16], [-3.1, 3.19, 25.13], [-6.22, 4.27, 23.87], [-4.35, 2.1, 23.87], [-3.41, 4.81, 23.87], [-7.16, 1.56, 23.87], [-5.6, 1.02, 22.71], [-3.09, 3.19, 21.54], [-6.83, -0.05, 21.52], [-5.91, 2.63, 21.52], [-4.05, 0.48, 21.51], [-6.22, 4.24, 20.3], [-5.59, 1.02, 19.26], [-1.77, 4.32, 19.05], [-2.81, 1.56, 19.06], [-4.67, 3.71, 19.05], [-3.02, 3.25, 17.95]], "largest_force_eV_per_A": 0.071}, "notes_on_the_results": {"warnings": ["The joined cell has rearranged, moving an atom of La in La by 1.5 Å, and another search could end elsewhere.", "In the joined cell, through much of the slab of La, some distances between neighbours have changed by about 0.3 Å beyond any strain, so it may no longer have the structure that is named."]}, "run_times": ["structure search with the learned potential PET-MAD and D3 (103 atoms): 261 s on 16 vCPUs (Intel Xeon).", "r²SCAN+rVV10 relaxation of a slab in our DFT code, 3 runs (75 to 103 atoms): 82 to 360 s each on 16 vCPUs (AMD EPYC, Intel Xeon).", "r²SCAN+rVV10 single point of a slab in our DFT code, 3 runs (75 to 103 atoms): 63 to 248 s each on 16 vCPUs (AMD EPYC).", "r²SCAN+rVV10 relaxation of a slab in our DFT code, 2 runs (28 to 103 atoms): 150 to 1,723 s each on 16 vCPUs (AMD EPYC, Intel Xeon).", "r²SCAN+rVV10 single point of a slab in our DFT code, 2 runs (28 to 103 atoms): 83 to 746 s each on 16 vCPUs (AMD EPYC)."]}